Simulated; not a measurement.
{"material": "I4₁/amd HfSiO₄(101) on Im-3m W(110)", "what": "A dielectric film's permittivity, and the inverse capacitance of its ideal interface, calculated in r²SCAN+rVV10", "check_against_measurements": "The interface capacitance from this method failed its check against measurements, so it is only an ideal, abrupt interface's and shouldn't be taken for a real device's. On six measured capacitors it did worse than guessing, being about 60 m²/F too low for two of amorphous Al₂O₃, for which sapphire stood in, and from 7 too low to 9 too high for the others. The permittivities were far better than guessing, but also missed the bars that were set beforehand: the static one through a few crystals with soft modes, and the electronic one narrowly.", "cell": {"method": "Both lattices are from r²SCAN+rVV10 in VASP, and the electrode is strained to fit the film. This is the pair's smallest fit, whose faces needn't be those that would grow. The learned potential PET-MAD, with D3's dispersion, relaxed 32 placings and chose the endings and how the two lie. r²SCAN+rVV10 in our DFT code then relaxed the stack to 0.01 eV/Å, within any symmetry that it nearly had, and with the electrode's last 3 Å held where that potential left it. The DFT runs have no spin. It wasn't searched for unstable modes, and nothing tests whether the two would react.", "film": {"bulk_lattice_lengths_A": [6.557, 6.557, 5.963], "atoms": 60, "thickness_between_outer_atoms_A": 20.5, "plane_at_the_interface_before_relaxing": "2 O and 1 Hf"}, "electrode": {"bulk_lattice_lengths_A": [3.159, 3.159, 3.159], "atoms": 20, "thickness_between_outer_atoms_A": 8.8, "plane_at_the_interface_before_relaxing": "4 W", "strain_in_the_plane": "+3.8% and −0.8%"}, "shortest_distance_across": "2.23 Å, from the electrode's W to the film's O"}, "definitions": "The permittivity is along the film's normal. For a film of thickness t, 1/C per area is t/(ε ε₀) plus this one interface's inverse capacitance, and a capacitor's other interface adds its own. t counts from where the film would begin if all its atoms had the density of its middle, and each Å by which that plane is moved into the film adds 11.29/ε m²/F. A negative value only means that the film acts thinner than t. The added oxide thickness is the same quantity in Å of SiO₂. The electrode's imperfect screening is included. A small part of that, the Fermi level's rise within its bands, was worked out from its levels outside the program. Here t counts from 1.30 Å above the electrode's highest atom. Our DFT code's own output counts t from the input's dielectric_boundary, midway between the two sides, and lacks that small part, so it prints another value.", "with_relaxed_ions": {"method": "r²SCAN+rVV10, on 5×5 k-points with 0.15 eV of Gaussian smearing. A charged sheet over the film draws in 3×10¹² electrons per cm², and the values come from a straight line through the potential's change in the film. The ions relax in its field, at 0 K, with the film free along its normal and in shear but clamped in its plane. Constant forces cancel those that the first relaxation left.", "program": "Our DFT code (PAW, 500 eV)", "known_error": "The permittivity was a median of 4% from measurements at room temperature, on 39 crystals, but four of the five measured above 30 came out 18 to 110% too high. The inverse capacitance failed its check, and in trials on about 40 stacks a thicker film, a tighter relaxation or an electrode's finer k-mesh moved it by up to 0.8 m²/F, but for one that then fell into another structure.", "errors_from_the_lines_bend_and_any_leak_alone": {"permittivity": 0.06, "inverse_capacitance_m2_per_F": 0.06}, "static_permittivity": 11.6, "inverse_interface_capacitance_m2_per_F": -0.3, "added_oxide_thickness_A": -0.1}, "with_frozen_ions": {"method": "r²SCAN+rVV10, on 5×5 k-points with 0.15 eV of Gaussian smearing. A charged sheet over the film draws in 3×10¹² electrons per cm², and the values come from a straight line through the potential's change in the film. The ions are frozen.", "program": "Our DFT code (PAW, 500 eV)", "known_error": "The permittivity was 5% too high on average, against 36 measured crystals. This inverse capacitance wasn't compared with measurements. A k-mesh twice as fine moved it by up to 0.3 m²/F on ten electrodes. VASP repeated it within 0.5 on five of the six stacks that had a value in both codes.", "errors_from_the_lines_bend_and_any_leak_alone": {"permittivity": 0.003, "inverse_capacitance_m2_per_F": 0.02}, "electronic_permittivity": 3.77, "inverse_interface_capacitance_m2_per_F": -0.5, "added_oxide_thickness_A": -0.2}, "bulk_crystal": {"method": "The dielectric response of the film's bulk crystal in r²SCAN+rVV10, along the film's normal, at 0 K and in a fixed cell", "program": "our DFT code", "known_error": "Against measurements, the electronic value was 5% too high on average (41 crystals). The static one was a median of 5% off (43), but up to 60% too high where a mode is soft, and over three times too high in rutile.", "pressure_at_this_lattice_GPa": 0.7, "static_permittivity": 11.4, "electronic_permittivity": 3.77}, "structure": {"about": "As relaxed above. The first 60 atoms are the film's.", "cell_in_the_plane_A": [[5.512, 0.0], [1.612, 5.271]], "symbols": "Hf O O O O Si Si O O O O Hf Hf O O O O Si Si O O O O Hf Hf O O O O Si Si O O O O Hf Hf O O O O Si Si O O O O Hf Hf O O O O Si Si O O O O Hf W W W W W W W W W W W W W W W W W W W W", "positions_A": "4.48 3.31 37.30; 3.10 4.75 37.47; 5.45 1.58 37.47; 2.85 2.11 37.00; 6.04 4.47 36.65; 0.25 0.18 36.72; 2.93 2.17 35.42; 4.27 3.16 35.28; 0.38 0.28 35.05; 1.66 2.75 34.61; 3.12 0.79 34.61; 5.79 4.28 34.32; 1.36 1.01 33.25; 5.45 2.52 32.90; 4.00 4.47 32.90; 6.77 5.01 32.65; 2.82 2.09 32.16; 4.13 3.05 32.13; 6.89 5.10 31.02; 1.06 0.79 31.00; 4.26 3.15 30.51; 3.97 0.36 30.24; 1.51 3.69 30.24; 2.52 1.86 29.93; 5.27 3.90 28.82; 2.21 0.12 28.51; 0.76 2.07 28.51; 3.52 2.60 28.22; 6.72 4.98 27.74; 0.90 0.67 27.72; 3.66 2.71 26.61; 4.96 3.67 26.59; 1.04 0.77 26.11; 2.35 3.25 25.82; 3.80 1.30 25.82; 6.42 4.75 25.51; 2.05 1.51 24.40; 6.11 3.01 24.08; 4.67 4.96 24.08; 0.30 0.22 23.82; 3.50 2.59 23.32; 4.80 3.55 23.30; 0.43 0.32 22.20; 1.73 1.28 22.15; 4.92 3.64 21.68; 4.61 0.85 21.44; 2.16 4.16 21.44; 3.19 2.36 21.08; 5.94 4.39 20.01; 2.94 0.65 19.63; 1.48 2.62 19.63; 4.18 3.09 19.35; 0.34 0.25 19.07; 1.65 1.22 18.82; 4.30 3.18 17.72; 5.61 4.15 17.75; 1.73 1.28 17.21; 3.05 3.83 16.94; 4.56 1.80 16.94; 0.00 0.00 16.96; 2.74 4.07 6.00; 3.72 2.75 8.13; 2.74 4.07 10.35; 3.70 2.74 12.56; 2.79 4.01 14.74; 5.50 4.07 6.00; 0.96 2.75 8.13; 5.50 4.07 10.35; 0.97 2.74 12.57; 5.54 4.10 14.65; 1.94 1.43 6.00; 2.91 0.12 8.13; 1.94 1.44 10.35; 2.91 0.12 12.57; 1.88 1.39 14.82; 4.69 1.43 6.00; 0.16 0.12 8.13; 4.70 1.43 10.35; 0.16 0.12 12.54; 4.65 1.50 14.74"}, "run_times": ["structure search with the learned potential PET-MAD and D3 (80 atoms): 168 s on 16 vCPUs (Intel Xeon).", "r²SCAN+rVV10 relaxation of the stack in our DFT code (80 atoms): 261 s on 16 vCPUs (AMD EPYC).", "r²SCAN+rVV10 gating of the stack with frozen ions in our DFT code (80 atoms): 318 s on 16 vCPUs (AMD EPYC).", "r²SCAN+rVV10 gating of the stack with relaxed ions in our DFT code (80 atoms): 1,182 s on 16 vCPUs (AMD EPYC).", "r²SCAN+rVV10 dielectric response of the bulk crystal in our DFT code (12 atoms): 65 s on 16 vCPUs (AMD EPYC)."]}